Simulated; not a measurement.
{"formula": "PdSnS3", "space_group": "C2/m", "property": "Seebeck coefficient against doping and temperature", "of": {"carriers": "electrons"}, "method": {"name": "Boltzmann equation at a constant relaxation time, on r²SCAN's bands with spin–orbit coupling and without rVV10", "program": "The DFT code and BoltzTraP2 26.3.1", "known_error": "In our only tests with gaps over 1 eV in r²SCAN, on three oxides and TiCoSb, whose gaps reach 2.2 eV, it fell short of all 14 measured coefficients, typically by a third. Our checks add no k-points between the lines that a note describes, so a value can occasionally be off by several times what they show, above all where many bands cross near an edge, as in a supercell."}, "notes": ["Each mass is that of one parabolic band with as many electrons and the same conductivity or Seebeck coefficient. Those are of the electrons alone, and count the undoped crystal's own among them.", "The values without an axis are for grains of all orientations side by side. In so low a symmetry the axes are the conductivity's principal ones, which are found anew at each doping and temperature.", "While one sign of carrier conducts, the coefficient depends on how the relaxation time changes with energy, and not on its length. The second set of values has scattering in proportion to the density of states, which in doped crystals missed measurements by more, nearly always falling short, and sometimes had the wrong sign.", "Doping only moves the Fermi level in the static crystal's bands, which is crude at 10²¹ per cm³. Phonon drag and polarons are left out, and whether the crystal can be so doped or so heated isn't calculated.", "The remaining notes are on the crystal's structure and ground state.", "The gap in r²SCAN+rVV10 is typically 20 to 30% too narrow, by our tests."], "caution": "Some of these results are doubtful; see the notes after them.", "values": {"net_doping_per_cm3": [1e+18, 1e+19, 1e+20, 1e+21], "seebeck_coefficient_microvolt_per_K": {"300 K": [-470, -275, -110, -44], "600 K": [-571, -374, -191, -85], "900 K": [-636, -447, -259, -120]}, "seebeck_coefficient_with_scattering_by_density_of_states_microvolt_per_K": {"300 K": [-417, -224, -65, 28], "600 K": [-504, -307, -122, 13], "900 K": [-556, -363, -172, -15]}, "seebeck_coefficient_by_axis_microvolt_per_K": {"best conducting": {"300 K": [-471, -277, -112, -54], "600 K": [-578, -381, -200, -103], "900 K": [-654, -463, -276, -141]}, "second": {"300 K": [-469, -274, -108, -34], "600 K": [-566, -369, -185, -64], "900 K": [-623, -433, -242, -91]}, "third": {"300 K": [-466, -272, -104, -20], "600 K": [-557, -360, -174, -49], "900 K": [-590, -420, -229, -81]}}, "conductivity_over_relaxation_time_1e18_per_ohm_m_s": {"300 K": [0.06, 0.59, 5.5, 34], "600 K": [0.052, 0.51, 4.8, 31], "900 K": [0.042, 0.41, 3.9, 27]}, "conductivity_over_relaxation_time_by_axis_1e18_per_ohm_m_s": {"best conducting": {"300 K": [0.086, 0.86, 8.0, 55], "600 K": [0.076, 0.76, 7.2, 53], "900 K": [0.065, 0.64, 6.1, 48]}, "second": {"300 K": [0.074, 0.73, 6.7, 38], "600 K": [0.063, 0.62, 5.8, 33], "900 K": [0.049, 0.48, 4.5, 28]}, "third": {"300 K": [0.02, 0.19, 1.7, 7.5], "600 K": [0.016, 0.16, 1.4, 6.7], "900 K": [0.012, 0.12, 1.1, 5.7]}}, "undoped_seebeck_coefficient_microvolt_per_K": {"600 K": -516, "900 K": -385}, "undoped_seebeck_coefficient_with_scattering_by_density_of_states_microvolt_per_K": {"600 K": -717, "900 K": -493}, "undoped_seebeck_coefficient_by_axis_microvolt_per_K": {"best conducting": {"600 K": -654, "900 K": -488}, "second": {"600 K": -586, "900 K": -456}, "third": {"600 K": 68, "900 K": 110}}, "undoped_conductivity_over_relaxation_time_1e18_per_ohm_m_s": {"600 K": 8.7e-05, "900 K": 0.0065}, "undoped_conductivity_over_relaxation_time_by_axis_1e18_per_ohm_m_s": {"best conducting": {"600 K": 0.00012, "900 K": 0.0095}, "second": {"600 K": 0.0001, "900 K": 0.0072}, "third": {"600 K": 4.1e-05, "900 K": 0.003}}, "undoped_carriers_of_each_sign_per_cm3": {"600 K": 1200000000000000.0, "900 K": 1.2e+17}, "fermi_level_above_the_conduction_band_bottom_eV": {"300 K": [-0.08, -0.01, 0.08, 0.3], "600 K": [-0.21, -0.09, 0.05, 0.27], "900 K": [-0.38, -0.21, -0.02, 0.23]}, "conductivity_mass_in_electron_masses": {"300 K": [0.47, 0.47, 0.51, 0.84], "600 K": [0.54, 0.55, 0.59, 0.91], "900 K": [0.68, 0.68, 0.72, 1.0]}, "seebeck_mass_in_electron_masses": {"300 K": [0.83, 0.84, 0.87, 1.5], "600 K": [0.91, 0.92, 0.96, 1.5], "900 K": [1.1, 1.1, 1.1, 1.5]}, "highest_power_factor_over_relaxation_time_1e10_W_per_m_K2_s": {"300 K": 6.7, "600 K": 22, "900 K": 39}, "doping_at_that_power_factor_per_cm3": {"300 K": 6e+19, "600 K": 1e+21, "900 K": 9e+20}, "seebeck_coefficient_at_that_power_factor_microvolt_per_K": {"300 K": -137, "600 K": -85, "900 K": -123}, "with_a_coefficient_of_at_least_100_microvolt_per_K": {"highest_power_factor_over_relaxation_time_1e10_W_per_m_K2_s": {"600 K": 21}, "doping_at_that_power_factor_per_cm3": {"600 K": 5e+20}, "seebeck_coefficient_at_that_power_factor_microvolt_per_K": {"600 K": -101}}, "gap_of_these_bands_eV": 1.16}, "structure": {"cell": {"a": 14.735, "b": 3.595, "c": 9.247, "beta": 107.76}, "sites": [["Pd", "4i", 0.1193, 0, 0.4732], ["Sn", "4i", 0.4127, 0, 0.1864], ["S", "4i", 0.1324, 0, 0.9915], ["S", "4i", 0.3184, 0, 0.3606], ["S", "4i", 0.4154, 0, 0.6992]], "relaxed_in": "r²SCAN+rVV10", "starting_structure": "a guess, made by putting other elements into another crystal's structure, and relaxing or resizing it with learned potentials"}, "ground_state": {"method": "r²SCAN+rVV10", "program": "dft", "energy_above_hull_meV_per_atom": 88, "magnetic_order": "none"}, "notes_on_the_results": {"notes": ["The bands have a gap of 1.16 eV, against a gap of 1.16 eV without spin–orbit coupling.", "Within 0.3 eV of their bottom, the conduction bands have minima at a point near k = (0.01, 0.23, −0.5) (2 valleys). Here k is in the reciprocal axes of the conventional cell. Valleys with a barrier of under 15 meV between them count as one. Where two bands cross, the interpolation can make the crossing look like a valley.", "The sums count the calculated bands' states within 1.2 eV of the band edges, with BoltzTraP2's limit on the Fermi function's argument (fd._FD_XMAX) set to 60. For the second set, our script finds the mean squared velocity at each energy in bins of 0.005 meV, on up to eight randomly shifted k-meshes.", "BoltzTraP2 interpolated the bands from 1,530 k-points that symmetry leaves distinct, and misses further points near the edges by about 1 meV. The crystal's lattice planes lie up to 8.8 Å apart, so each k-point near a band edge was put on a line of 16 across the zone, at right angles to those planes. As a check, the sums were repeated with lines of half as many, and with a Fourier series that is smoother from one line to the next, each time with other random shifts. That changes the given tables of Seebeck coefficients and conductivities by 1% or less, with a coefficient's size taken as at least 86 μV/K and at most 500.", "The undoped values hang on the gap, and the coefficient above all on the assumption that electrons and holes have the same relaxation time. At 600 K they hold only for a perfect crystal, since a real one's defects can outnumber so few carriers. At 300 K so few carriers cross the gap that they aren't given.", "The highest power factor is sought among the dopings of 10¹⁷ to 10²¹ per cm³ that give the coefficient the carriers' own sign, and leave the Fermi level within 0.5 eV of the gap. At 600 K it is still rising at one of those limits. At 600 K its coefficient is under 100 μV/K in size, so the carriers' own conduction of heat would leave a poor thermoelectric."]}, "run_times": {"this_property": ["r²SCAN single point, 2 runs (10 atoms): 9 s (60 k-points) and 18 s (180 k-points) on 4 vCPUs (AMD EPYC).", "r²SCAN single point with band energies (10 atoms, 60 k-points, bands at 89 k-points): 10 s on 16 vCPUs (AMD EPYC).", "r²SCAN single point with band energies, 2 runs (10 atoms, 60 k-points): 13 s (bands at 30 k-points) and 15 s (bands at 46 k-points) on 4 vCPUs (AMD EPYC).", "r²SCAN+SOC single point with band energies, 3 runs (10 atoms, 60 k-points): from 18 s (bands at 150 k-points) to 60 s (bands at 56 k-points) on 16 vCPUs, summing to 98 s.", "r²SCAN+SOC single point with band energies, 6 runs (10 atoms, 60 k-points): from 52 s to 2.2 min (both of those: bands at 214 k-points) on 16 vCPUs (Intel Xeon), summing to 7.9 min.", "BoltzTraP2, band interpolation and Boltzmann transport, 3 runs (10 atoms, 11 bands): from 9 s (774 irreducible k-points) to 20 s (1,530 irreducible k-points) on 4 vCPUs (AMD EPYC), summing to 48 s.", "BoltzTraP2, band interpolation and search for valleys (10 atoms, 11 bands, 256 irreducible k-points): 2 s on 4 vCPUs (AMD EPYC).", "Together these used 2.7 vCPU-hours."]}}